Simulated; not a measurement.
{"title": "Selective deposition: Ru(tmm)(CO)₃ [tricarbonyl(trimethylenemethane)ruthenium] on a layer of the inhibitor tBuCOOH [pivalic acid] on bare Cu(111)", "layer": {"each_molecule_binds_by": "tBuCOOH → C₅H₉O₂* + ½ H₂", "molecules_in_the_full_cell": 5, "molecules_per_nm2": 3.4, "note": "The layer is taken as given here, whether or not it would form and last at a process's temperature."}, "notation": "A star marks what is bound to the surface, and an inhibitor's group is written as its formula in square brackets.", "series": [{"series": "Selective deposition: Ru(tmm)(CO)₃ [tricarbonyl(trimethylenemethane)ruthenium] on a layer of tBuCOOH [pivalic acid] on each surface", "what_changes": "the surface"}, {"series": "Selective deposition: each precursor on a layer of tBuCOOH [pivalic acid] on bare Cu(111)", "what_changes": "the precursor"}, {"series": "Selective deposition: Ru(tmm)(CO)₃ [tricarbonyl(trimethylenemethane)ruthenium] on a layer of each inhibitor on bare Cu(111)", "what_changes": "the inhibitor"}], "method": {"slab": "The slab was cut from the bulk crystal, with 4 atomic layers. The lowest 2 are held at the bulk's places. Its pattern was then repeated in a wider cell. Learned potentials proposed the layer's packing. For this record DFT relaxed all but the 54 held atoms of the slab's 188 (Cu₁₀₈C₂₅H₄₅O₁₀), in a periodic cell of 13.08 by 13.08 Å at 120° (1.48 nm²) that is 30 Å high. Those atoms and that height are the full layer's.", "dft": "Plane-wave PAW DFT, with a cutoff of 540 eV (around which the plane waves fade out), a 2×2 mesh of k-points shifted from Γ by 0.5 and 0.5 of a step, Gaussian smearing of 0.2 eV and a dipole correction. Each gas is one molecule in a box, at the same cutoff. Structures were converged on r²SCAN+rVV10's own forces, to 0.05 eV/Å, or at worst 0.1, unless a doubt says otherwise, by our optimiser, in which a learned potential only chooses the next point. Each energy is then a single point with a search for lower electronic states, magnetic ones included. The values in optB88-vdW and rev-vdW-DF2 are such single points on r²SCAN+rVV10's structures, and not those methods' own minima or saddles.", "search": "The structures were proposed by the potential PET-MAD (PET-MAD-S 1.6, learned from r²SCAN without spin), with D3(BJ) added. For binding, the whole precursor was dropped on the layer from up to 28 starts, and the lowest were briefly annealed with the layer. A reaction's own start counts as bound too, unless the potential's way in to it has a hump that would hinder it. A lower start behind such a hump is noted, or listed as a reaction if it binds by over 1.8 eV. Each search's energies count from the lowest, in DFT, of a few forms of the layer alone, among them any lower one that it had itself made. These reactions were searched, unless a note says otherwise: up to three sorts with the face itself, at the roomiest places that the layer leaves, and the likeliest of a few sorts of attack on the inhibitor. For each, the precursor was lowered into the layer from up to 28 starts, held with its bonds half made, and annealed. The lowest structures were climbed to saddles, or scanned along those bonds. Where the top was low, the precursor was also drawn back out by stages, to look for a higher point on its way in. DFT then converged the best path's top and its products, but didn't follow the path between them. A saddle has a negative curvature in DFT along the reacting bonds, and may have soft unstable motions besides. Where none was reached, the top is a structure that springs held, without the springs' energy, which can lie above or below the true saddle. Where the way in has a top too, the values are for the one whose free energy at 500 K is estimated to be higher, and each rate takes whichever is higher by its own method and temperature. A second learned potential also annealed some of the best structures, and its structure is used where DFT found that clearly lower. A lower pose or path, or another reaction altogether, may exist.", "warnings": "The optimiser's points go through the program's interface for dynamics, which can warn of a trajectory's energy whenever the search jumps to an unrelated structure. A real change of electronic state at a given structure shows against its single point, and is then listed as a doubt.", "states": "All of these are r²SCAN+rVV10's, unless a key names another method. An atom's number is its place in the cell, and a bonded neighbour is any atom within about 1.3 times the sum of the covalent radii, which at a saddle can be a mere contact. Energies count from the surface before the step, with any arriving gas far away. The dipole is the whole cell's, and is positive where its positive end is on top. The room above a site is the mean distance to the inhibitors' nearest heavy atom from points 1.5, 3 and 4.5 Å above it, each counted up to 6 Å. Positions are those of the precursor and the atoms that hold it, with the vacuum along +z.", "rates": "Rates are by transition-state theory, from each named method's energies on r²SCAN+rVV10's structures, with a value for each temperature. The spread is the range of the methods' logarithms. rev-vdW-DF2 and optB88-vdW are close kin, so their agreement shows little. Gases are ideal, with their translation, rigid rotation, symmetry number and spin. Estimated vibrations come from a rule of ours, which turns a gas's rigid motions into soft vibrations and is fitted to calculated ones, so their prefactors are only typical ones. On 919 calculated states, most of them outside that fit, it misses the free energy's thermal part by 12% on average (about 13-fold in a rate at 280 °C), and by far more with bulky ligands, so it's shifted to match a like calculated state where there is one. For a bulky precursor that is bonded or reacting on an insulator's layer, that shift instead comes from fits of ours to how tightly its structure is held, made on about 4,000 calculated states. With each face left out in turn, they miss those states' thermal part by 5% on average (about threefold in a rate at 250 °C). They're less sure in the most crowded states, and at a top that is no saddle. On a conductor's layer the same fits are used, and are less sure, since they were made on insulators. They're corrected there by half of their mean miss on the clean face, for that precursor or else for others. Every site is taken to cover 0.2 nm², to match the calculated one, to ignore its neighbours and to trap each molecule that strikes it while it's empty. Desorption follows from that by detailed balance. “At once” marks a constant over kT/h, about 10¹³ s⁻¹, where this theory fails and no spread is given. A reaction's rate is how fast an unreacted site is converted for good, if that were its only reaction. A product can fall back until its by-product leaves, or until a further step uses it up, which is assumed to take a second. Only the time that a site spends unreacted is counted, so a rate can exceed that step's. The rate includes the wait for a molecule, so it can't exceed the collisions, and methods that all reach that limit may still differ on the barrier. Tunnelling, other conformers and a weakly bound molecule's free gliding are left out, so the spread isn't the whole error. These are single steps on an ideal face, and not rates of growth."}, "known_errors": ["This method's transition states missed our check against measurements: r²SCAN+rVV10 put 18 of 19, mostly of small molecules on silicon and metals, lower against the gas than experiments do, and was off by 0.38 eV on average (76% of their mean size, or 3.7 decades in a rate at 250 °C), and rev-vdW-DF2 by 0.30 eV (59%). A second check judged r²SCAN+rVV10's mean errors by pass marks that we fixed beforehand. Its measurements are mostly of small molecules, and its desorptions mostly of weakly bound ones, near 200 K. The 55 free-energy barriers to desorption from metals were 22% off, mostly too high, which passes, but is no better than guessing one value for all (rev-vdW-DF2 was 30% off, mostly too low, and misses). Without Au and Ag r²SCAN+rVV10's error is 32%, which would miss. The 31 on bare oxides and graphite were 18% off, which passes (rev-vdW-DF2 was 29% off, and misses). The 20 prefactors of desorption were 1.5 decades off, mostly too high, which only just passes, but is no better than guessing one value for all. The 16 free-energy barriers to a first reaction on metals were 26% off, mostly too low, which misses (rev-vdW-DF2 was 26% off, mostly too low, and misses). The 14 free-energy barriers to a layer's decomposition on metals were 51% off, mostly too high, which misses, and is no better than guessing one value for all (rev-vdW-DF2 was 50% off, and misses). The worst was four times too high, in a perfect layer that left its fragments no free site, and 3 more layers gave no value. The 10 chances that a precursor reacts at a collision were 4.2 decades off, too high in 8, which misses, and is no better than guessing one value for all (rev-vdW-DF2 was 4.0 decades off, too high in 8, and misses). About half of those references are our estimates from the dose that saturates a face, whereas the calculation is for its best site. The 12 chances that H₂ or CH₄ reacts at a collision with a metal were 1.6 decades off, too high in 12, which passes (rev-vdW-DF2 was 1.0 decades off, too high in 10, and passes). The 43 full layers' densities were 27% off, which misses. On metals the outcome was right for 42 of 43 molecules that react on heating, and 18 of 27 that leave whole, which misses. Another 5 of its slowest cases hadn't ended. No rate was checked for a precursor of Mo, Ru or Hf, on a native oxide, or for any precursor on a layer.", "The layer is one packing in a small periodic cell, on an ideal slab, and a missing molecule repeats in every cell. A real layer has a range of gaps, and boundaries and dirt, and can spread aside to make room. A co-reactant can also change it, as by hydrolysing a silane's remaining ligands. So these numbers don't say whether a real film grows. No barrier in a layer has been checked against a measurement.", "Forty cases on layers were searched again, from another seed and with twice the effort. In r²SCAN+rVV10, 76 bound states moved by 0.06 eV on average (5% of the binding), and three were lower by 0.2 to 0.9 eV. 126 reactions' tops moved by 0.15 eV (13% of their mean distance from the gas's level): 12 were lower by 0.2 to 1.3 eV, and 14 higher by 0.2 to 1.0. So the fastest rate at 250 °C moved over a hundredfold on 17 of 75 faces. Both searches share their potentials and their rules for sites, and can miss the same path.", "Outside the rates, energies are electronic ones, extrapolated to no smearing, with no zero-point, thermal or entropy terms and no spin–orbit coupling. They hold for this slab and coverage, and the slab's size wasn't varied for this case.", "These are calculated steps on ideal slabs, and no forecast of whether or where a film grows, even where the methods agree. A rule that we built on such steps called 22 of 50 published cases of selective deposition rightly (44%), where always saying “no selectivity” gets 25."], "on_the_full_layer": {"the_layer_alone": {"room_above_the_roomiest_site_Å": 2.6, "work_function_eV": 4.08, "dipole_e_Å": 0.72}, "binding": {"value": {"quantity": "adsorption energy of the whole precursor, which is negative where it binds", "eV": {"r²SCAN+rVV10": -0.46, "optB88-vdW": -0.6, "rev-vdW-DF2": -0.4}, "agreement": "The slab's 3 methods with dispersion agree on the sign, and span 0.20 eV, or 43% of r²SCAN+rVV10's value."}, "held_by": "no bond or hydrogen bond, going by distances", "shortest_distances_Å": {"its H to an inhibitor's H": 2.16}, "height_of_its_Ru_above_the_undisturbed_layer's_highest_heavy_atom_Å": 3.4, "bader_charge_of_the_bound_molecule_e": -0.01}, "reactions": [{"sort": "scission of its Ru–CO bond", "equation": "Ru(tmm)(CO)₃ → Ru(tmm)(CO)₂* + CO*"}, {"sort": "scission of its Ru–tmm bond", "equation": "Ru(tmm)(CO)₃ → Ru(CO)₃* + tmm*", "outcome": "Its products didn't keep their bonds as DFT relaxed them."}, {"sort": "an attack at a lone pair of the inhibitor's O", "equation": "[C₅H₉O₂]* + Ru(tmm)(CO)₃ → [C₅H₉O₂]Ru(tmm)(CO)₂* + CO", "outcome": "DFT converged a saddle.", "doubts": ["Its way in between the inhibitors wasn't followed all the way from the gas, and may have a higher point.", "Some of these results are doubtful; see the notes after them."], "values": [{"quantity": "energy of the saddle, from the layer and the gas apart", "eV": {"r²SCAN+rVV10": 2.32, "optB88-vdW": 2.26, "rev-vdW-DF2": 2.62}, "agreement": "The slab's 3 methods with dispersion agree on the sign, and span 0.36 eV, or 16% of r²SCAN+rVV10's value."}, {"quantity": "barrier, from the bound precursor to the saddle", "eV": {"r²SCAN+rVV10": 2.78, "optB88-vdW": 2.87, "rev-vdW-DF2": 3.02}, "agreement": "The slab's 3 methods with dispersion span 0.24 eV, or 9% of r²SCAN+rVV10's value."}, {"quantity": "reaction energy with all the products on the surface, from the layer and the gas apart", "eV": {"r²SCAN+rVV10": 0.95, "optB88-vdW": 1.09, "rev-vdW-DF2": 1.36}, "agreement": "The slab's 3 methods with dispersion agree on the sign, and span 0.41 eV, or 43% of r²SCAN+rVV10's value."}, {"quantity": "reaction energy with its last product in the gas, from the layer and the gas apart", "eV": {"r²SCAN+rVV10": 2.04, "optB88-vdW": 2.0, "rev-vdW-DF2": 2.24}, "agreement": "The slab's 3 methods with dispersion agree on the sign, and span 0.24 eV, or 12% of r²SCAN+rVV10's value."}], "states": [{"state": "the reaction's top", "energy_eV": 2.32, "lengths_Å": {"Ru189–O179": 2.86, "Ru189–C200": 3.1}, "height_of_its_Ru_above_the_undisturbed_layer's_highest_heavy_atom_Å": 2.0, "bonded_neighbours_Å": {"O179": "C177 1.24", "Ru189": "C202 1.87, C204 1.88, C191 2.07, C193 2.13, C190 2.25, C192 2.29", "C200": "O201 1.13"}, "bader_charges_e": {"O179": -1.23, "Ru189": 0.89, "C200": 1.19}, "work_function_eV": 4.8, "dipole_e_Å": 0.14}, {"state": "the products on the surface", "energy_eV": 0.95, "lengths_Å": {"Ru189–O179": 2.31, "Ru189–C200": 5.17}, "height_of_its_Ru_above_the_undisturbed_layer's_highest_heavy_atom_Å": 1.8, "bonded_neighbours_Å": {"O179": "C177 1.25, Ru189 2.31", "Ru189": "C204 1.87, C202 1.88, C191 2.07, C193 2.15, C192 2.24, C190 2.26, O179 2.31", "C200": "O201 1.13, Cu85 1.85"}, "bader_charges_e": {"O179": -1.24, "Ru189": 0.94, "C200": 1.09}, "work_function_eV": 5.01, "dipole_e_Å": -0.04}, {"state": "the surface without what leaves", "energy_eV": 2.04, "lengths_Å": {"Ru189–O179": 2.31}, "height_of_its_Ru_above_the_undisturbed_layer's_highest_heavy_atom_Å": 1.9, "bonded_neighbours_Å": {"O179": "C177 1.25, Ru189 2.31", "Ru189": "C204 1.87, C202 1.88, C191 2.07, C193 2.15, C192 2.25, C190 2.27, O179 2.31"}, "bader_charges_e": {"O179": -1.25, "Ru189": 0.94}, "work_function_eV": 5.02, "dipole_e_Å": -0.05}], "notes_on_the_results": {"doubts": ["Its saddle wasn't followed down to the reactants and the products."]}}], "not_searched": ["The clean face's reaction Ru(tmm)(CO)₃ → C₇H₅O₃Ru* + H*, by C–H scission wasn't searched here."], "rates": {"celsius": [150, 250, 350], "gas_pressure_Pa": 10, "log10_collisions_with_a_site_per_second": [4.2, 4.2, 4.1], "the_whole_molecule": {"vibrations": "estimated", "entropy_of_adsorption_J_per_mol_K_at_250_C_and_1_bar": -184, "desorption": {"log10_rate_constant_per_second": {"r²SCAN+rVV10": ["at once", "at once", "at once"], "rev-vdW-DF2": ["at once", "at once", "at once"], "optB88-vdW": [11.7, 12.9, "at once"]}}, "log10_share_of_sites_taken_if_it_did_not_react": {"r²SCAN+rVV10": [-9.2, -10.1, -10.6], "rev-vdW-DF2": [-9.9, -10.6, -11.1], "optB88-vdW": [-7.5, -8.7, -9.5], "spread": [2.4, 1.9, 1.6]}}, "reactions": [{"equation": "Ru(tmm)(CO)₃ → Ru(tmm)(CO)₂* + CO*"}, {"equation": "[C₅H₉O₂]* + Ru(tmm)(CO)₃ → [C₅H₉O₂]Ru(tmm)(CO)₂* + CO, where the inhibitor's group is in square brackets", "vibrations": "estimated", "over_its_transition_state_from_the_bound_molecule": {"log10_prefactor_per_second_at_250_C": 13.2, "arrhenius_activation_energy_eV_at_250_C": {"r²SCAN+rVV10": 2.71, "rev-vdW-DF2": 2.95, "optB88-vdW": 2.8}, "log10_rate_constant_per_second": {"r²SCAN+rVV10": [-19.1, -12.9, -8.7], "rev-vdW-DF2": [-21.9, -15.2, -10.6], "optB88-vdW": [-20.1, -13.8, -9.4], "spread": [2.8, 2.3, 1.9]}}, "log10_reverse_rate_constant_per_second": {"r²SCAN+rVV10": [-3.0, 0.0, 2.1], "rev-vdW-DF2": [-1.6, 1.2, 3.1], "optB88-vdW": [-0.6, 2.0, 3.8], "spread": [2.4, 2.0, 1.7]}, "desorption_of_its_by_product": {"log10_prefactor_per_second_at_250_C": 15.9, "arrhenius_activation_energy_eV_at_250_C": {"r²SCAN+rVV10": 0.99, "rev-vdW-DF2": 0.78, "optB88-vdW": 0.81}, "log10_rate_constant_per_second": {"r²SCAN+rVV10": [4.1, 6.3, 7.9], "rev-vdW-DF2": [6.6, 8.4, 9.6], "optB88-vdW": [6.2, 8.1, 9.3], "spread": [2.5, 2.1, 1.7]}}, "log10_chance_that_a_colliding_molecule_reacts_before_it_leaves": {"r²SCAN+rVV10": [-32.5, -27.1, -23.5], "rev-vdW-DF2": [-36.0, -30.0, -25.9], "optB88-vdW": [-31.8, -26.6, -23.0], "spread": [4.2, 3.4, 2.9]}, "log10_rate_per_site_per_second_if_it_were_the_only_reaction": {"r²SCAN+rVV10": [-28.3, -23.0, -19.3], "rev-vdW-DF2": [-31.8, -25.8, -21.7], "optB88-vdW": [-27.6, -22.4, -18.9], "spread": [4.2, 3.4, 2.8]}}]}}, "on_the_layer_with_one_molecule_missing": {"the_layer_alone": {"room_above_the_roomiest_site_Å": 4.0, "work_function_eV": 4.15, "dipole_e_Å": 0.68}, "binding": {"doubts": ["Some of these results are doubtful; see the notes after them."], "value": {"quantity": "adsorption energy of the whole precursor, which is negative where it binds", "eV": {"r²SCAN+rVV10": -1.16, "optB88-vdW": -0.47, "rev-vdW-DF2": -0.32}, "agreement": "The slab's 3 methods with dispersion agree on the sign, and span 0.84 eV, or 72% of r²SCAN+rVV10's value."}, "held_by": "bonding of its C to the face's Cu and bonding of its Ru to the face's Cu", "shortest_distances_Å": {"its C to the face's Cu": 2.09}, "height_of_its_Ru_above_the_undisturbed_layer's_highest_heavy_atom_Å": -2.5, "bader_charge_of_the_bound_molecule_e": -0.54, "notes_on_the_results": {"doubts": ["The search moved inhibitors by up to 2.0 Å across the face, and the energies include that. No barrier to those moves was calculated, so the layer may block more than this shows."]}}, "reactions": [{"sort": "scission of its Ru–CO bond", "equation": "Ru(tmm)(CO)₃ → Ru(tmm)(CO)₂* + CO*"}], "not_searched": ["No further reaction was searched, since in the learned potential the precursor reacts freely with the face itself."], "rates": {"celsius": [150, 250, 350], "gas_pressure_Pa": 10, "log10_collisions_with_a_site_per_second": [4.2, 4.2, 4.1], "the_whole_molecule": {"vibrations": "estimated", "entropy_of_adsorption_J_per_mol_K_at_250_C_and_1_bar": -207, "desorption": {"log10_prefactor_per_second_at_250_C": 18.8, "arrhenius_activation_energy_eV_at_250_C": {"r²SCAN+rVV10": 1.09}, "log10_rate_constant_per_second": {"r²SCAN+rVV10": [5.8, 8.3, 10.0], "rev-vdW-DF2": ["at once", "at once", "at once"], "optB88-vdW": ["at once", "at once", "at once"]}}, "log10_share_of_sites_taken_if_it_did_not_react": {"r²SCAN+rVV10": [-1.6, -4.1, -5.8], "rev-vdW-DF2": [-11.5, -12.2, -12.6], "optB88-vdW": [-9.8, -10.7, -11.4], "spread": [9.9, 8.1, 6.8]}}, "reactions": [{"equation": "Ru(tmm)(CO)₃ → Ru(tmm)(CO)₂* + CO*"}]}}, "run_times": ["annealing of the layer with the learned potential PET-MAD and D3(BJ), 2 runs (172 to 188 atoms): 456 to 484 s each on 16 vCPUs (AMD EPYC).", "search for the precursor's poses on the layer with the learned potential PET-MAD and D3(BJ), 2 runs (189 to 205 atoms): 803 to 888 s each on 16 vCPUs (AMD EPYC).", "search for the precursor's reaction in the layer with the learned potential PET-MAD and D3(BJ), 4 runs (189 to 205 atoms): 3,121 to 4,526 s each on 16 vCPUs (AMD EPYC, Intel Xeon).", "r²SCAN+rVV10 relaxation of a molecule in the DFT code, with the learned potential PET-MAD choosing the steps, 2 runs (2 to 17 atoms): 14 to 42 s each on 8 vCPUs (AMD EPYC).", "r²SCAN+rVV10 single point of a molecule in the DFT code, with a search for lower electronic states, 2 runs (2 to 17 atoms): 18 to 45 s each on 8 vCPUs (AMD EPYC).", "r²SCAN+rVV10 relaxation, with the learned potential PET-MAD choosing the steps, 18 runs (172 to 205 atoms): 153 to 2,303 s each on 16 vCPUs (AMD EPYC, Intel Xeon).", "anneals by molecular dynamics, and relaxations with a learned potential, and not DFT, 7 runs (189 to 205 atoms): 59 to 227 s each on one shared H100.", "r²SCAN+rVV10 single point, with a search for lower electronic states, 8 runs (172 to 205 atoms): 1,648 to 4,454 s each on 16 vCPUs (AMD EPYC, Intel Xeon).", "r²SCAN+rVV10 search for a saddle in the DFT code, with the learned potential PET-MAD choosing the steps, 6 runs (189 to 205 atoms): 484 to 9,688 s each on 16 vCPUs (AMD EPYC, Intel Xeon).", "a run of the DFT code that needed more memory, 17 runs (189 to 205 atoms): 363 to 3,030 s each on 16 vCPUs (AMD EPYC, Intel Xeon).", "r²SCAN+rVV10 single point, with a search for lower electronic states, 3 runs (203 to 205 atoms): 796 to 1,212 s each on 32 vCPUs (AMD EPYC, Intel Xeon).", "rev-vdW-DF2 single point, with a search for lower electronic states, 3 runs (172 to 189 atoms): 957 to 2,651 s each on 16 vCPUs (AMD EPYC, Intel Xeon).", "optB88-vdW single point, with a search for lower electronic states, 5 runs (172 to 189 atoms): 785 to 2,919 s each on 16 vCPUs (AMD EPYC, Intel Xeon).", "rev-vdW-DF2 single point of a molecule in the DFT code, with a search for lower electronic states, 2 runs (2 to 17 atoms): 12 to 36 s each on 8 vCPUs (AMD EPYC).", "optB88-vdW single point of a molecule in the DFT code, with a search for lower electronic states, 2 runs (2 to 17 atoms): 10 to 38 s each on 8 vCPUs (AMD EPYC).", "rev-vdW-DF2 single point, with a search for lower electronic states, 8 runs (189 to 205 atoms): 407 to 1,526 s each on 32 vCPUs (AMD EPYC, Intel Xeon).", "optB88-vdW single point, with a search for lower electronic states, 6 runs (203 to 205 atoms): 613 to 1,985 s each on 32 vCPUs (AMD EPYC, Intel Xeon)."]}